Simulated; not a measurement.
{"formula": "Li3YSc2Se6", "space_group": "C2/m", "property": "effective masses", "method": {"name": "r²SCAN without spin–orbit coupling or phonons, as the bare bands' conductivity masses, averaged over each edge's carriers at 300 K", "program": "The DFT code and BoltzTraP2 26.3.1", "known_error": "In our tests against HSE06 with spin–orbit coupling, r²SCAN's mean masses were 8% off for the electrons of 12 semiconductors and 13% off for the holes of nine, which were mostly too light."}, "notes": ["A carrier's mass is the harmonic mean over directions.", "The distance to the next band is the least at one k-point, among the states within 0.1 eV of the edge.", "Coordinates of k are in the reciprocal axes of the conventional cell.", "The remaining notes are on the crystal's structure and ground state.", "The gap in r²SCAN is typically 20 to 30% too narrow, by our tests."], "caution": "Some of these results are doubtful; see the notes after them.", "values": {"electron_mass_mₑ": 0.59, "electron_masses_by_direction_mₑ": {"along b": 0.51, "at 9° from a": 0.55, "at 9° from the normal to the ab plane": 0.78}, "electron_density_of_states_mass_mₑ": 1.3, "effective_density_of_conduction_states_at_300_K_per_cm3": 3.8e+19, "conduction_bottom_at": "zone-boundary point k = (0, 1, 0)", "distance_to_the_next_conduction_band_eV": 0.29, "hole_mass_mₑ": 0.79, "hole_masses_by_direction_mₑ": {"at 8° from the normal to the ab plane": 0.74, "along b": 0.8, "at 8° from a": 0.84}, "hole_density_of_states_mass_mₑ": 2.2, "effective_density_of_valence_states_at_300_K_per_cm3": 8.1e+19, "valence_top_at": "Γ", "distance_to_the_next_valence_band_eV": 0.0}, "structure": {"cell": {"a": 6.807, "b": 11.791, "c": 6.82, "beta": 109.44}, "sites": [["Li", "2a", 0, 0, 0], ["Li", "4g", 0, 0.3327, 0], ["Y", "2d", 0, 0.5, 0.5], ["Sc", "4h", 0, 0.1667, 0.5], ["Se", "4i", 0.236, 0, 0.7456], ["Se", "8j", 0.2457, 0.173, 0.2561]], "relaxed_in": "r²SCAN", "starting_structure": "a calculated one from the Alexandria database"}, "ground_state": {"method": "r²SCAN", "program": "dft", "energy_above_hull_meV_per_atom": 6, "magnetic_order": "none"}, "notes_on_the_results": {"notes": ["Two bands meet at the valence top, to within 5 meV.", "A check of the slopes at some points suggests that the interpolation makes the holes about 9% too heavy."]}, "run_times": {"this_property": ["r²SCAN single point with band energies, 5 runs (12 atoms, 36 k-points): from 4 s (bands at 68 k-points) to 19 s (bands at 320 k-points) on 16 vCPUs, summing to 54 s.", "BoltzTraP2, band interpolation and Boltzmann transport (12 atoms, 6 bands, 577 irreducible k-points): 5 s on 4 vCPUs (AMD EPYC).", "Together these used 15 vCPU-minutes."]}}